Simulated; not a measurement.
{"formula": "Cs3Bi2Br9", "space_group": "P-3m1", "property": "relaxed structure and ground state", "method": {"name": "rev-vdW-DF2", "program": "VASP 6.6.1", "in_general": "The crystal is relaxed with density functional theory in VASP, a plane-wave PAW code, using rev-vdW-DF2, a nonlocal van der Waals functional, with spin. DFT starts from a learned potential's guess (PET-MAD or PET-OMat) where that lies near the starting structure, and from the starting structure too where the guess goes far. A few collinear magnetic orders are tried wherever a moment survives, and the relaxation keeps the starting symmetry unless such an order lowers it. All this is at 0 K, for perfectly ordered crystals, without zero-point energy, spin–orbit coupling or a Hubbard U. VASP gives the energies, forces and stresses, and our own optimiser moves the atoms and the cell, with the stress corrected for the finite cutoff.", "caveats": ["Spin–orbit coupling, which is left out, may narrow this gap. In our tests on 266 insulators with bismuth, pooled over methods from PBE and r²SCAN to hybrids and G₀W₀, it took 0.45 eV off the gap in the median, and up to 1.7."]}, "values": {"volume_Å3_per_atom": 38.25, "density_g_per_cm3": 4.76, "formation_energy_eV_per_atom": -1.282, "band_gap_eV": 2.38, "least_direct_gap_eV": 2.41, "magnetic_order": "none"}, "structure": {"cell": {"a": 7.927, "c": 9.841}, "sites": [["Cs", "1a", 0, 0, 0], ["Cs", "2d", "1/3", "2/3", 0.3354], ["Bi", "2d", "1/3", "2/3", 0.8064], ["Br", "3e", 0.5, 0, 0], ["Br", "6i", 0.163, 0.837, 0.6589]], "relaxed_in": "rev-vdW-DF2", "starting_structure": "a measured one from the Crystallography Open Database", "before_relaxation": {"space_group": "P-3m1", "cell": {"a": 7.972, "c": 9.867}, "sites": [["Cs", "1a", 0, 0, 0], ["Cs", "2d", "1/3", "2/3", 0.3331], ["Bi", "2d", "1/3", "2/3", 0.8082], ["Br", "3e", 0.5, 0, 0], ["Br", "6i", 0.1676, 0.8324, 0.6606]]}}, "measured": ["Measured at an unlisted temperature: a = 7.972 Å and c = 9.867 Å (Lazarini, Acta Crystallographica B 33, 2961, 1977; COD 2106376). The relaxed volume is 1.4% smaller. In the measured cell, the relaxed fractional coordinates put every atom within 0.07 Å of its measured place."], "notes_on_the_results": {"notes": ["Relaxed Cs₃Bi₂Br₉: space group P-3m1, 14 atoms in the primitive cell, 38.25 Å³ per atom, 4.76 g/cm³", "Neighbours: Cs1 has 12 Br (6 at 3.96 and 6 at 4.03 Å) [CsBr₁₂ cuboctahedron]. Cs2 has 12 Br (3 at 3.95, 6 at 3.96 and 3 at 4.02 Å) [CsBr₁₂ cuboctahedron]. Bi has 6 Br (3 at 2.75 and 3 at 2.98 Å) [BiBr₆ octahedron, angles 83 to 95°]. Br1 has 2 Bi at 2.98 Å (180° apart) and 4 Cs (2 at 3.96 and 2 at 4.02 Å). Br2 has 1 Bi at 2.75 Å and 4 Cs (1 at 3.95, 2 at 3.96 and 1 at 4.03 Å).", "Formation energy: −1.282 eV per atom, from bcc Cs (space group Im-3m), rhombohedral Bi (space group R-3m) and solid Br₂ (space group Cmce).", "Magnetism: no moments survive from a start with parallel spins.", "Band gap (rev-vdW-DF2): 2.38 eV, indirect, from a point near k = (0.11, 0.11, 0) to Γ. At their nearest, the two edges' k-points lie 0.18 Å⁻¹ apart. The least direct gap is 2.41 eV, at Γ. Spin–orbit coupling, which is left out, may narrow this gap. In our tests on 266 insulators with bismuth, pooled over methods from PBE and r²SCAN to hybrids and G₀W₀, it took 0.45 eV off the gap in the median, and up to 1.7. Here k is in the reciprocal axes of the conventional cell."]}, "run_times": {"this_calculation": ["VASP, rev-vdW-DF2 single point (14 atoms, 18 k-points, spin-polarised, light settings): 92 s on 16 vCPUs (AMD EPYC).", "The learned potential PET-OMat, finite-difference Hessian to precondition DFT's relaxation, 2 runs (14 atoms): 7 to 10 s each on 4 vCPUs (Intel Xeon).", "VASP, rev-vdW-DF2 relaxation, 2 runs (14 atoms): 4.5 min (36 k-points, 3 steps) and 5.2 min (18 k-points, 4 steps) on 16 vCPUs (AMD EPYC).", "VASP, rev-vdW-DF2 single point with band energies (14 atoms, 18 k-points, bands at 60 k-points): 3.6 min on 16 vCPUs (AMD EPYC).", "Together these used 4.0 vCPU-hours."]}}